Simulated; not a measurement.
{"formula": "BaCa(CO3)2", "space_group": "P2_1/m", "property": "Bader charges", "method": {"name": "r²SCAN, with Bader's analysis of the density", "program": "our DFT code", "known_error": "In our tests on over 100 crystals, our DFT code's and VASP's mean charges of an element differed by 0.01 e in the median, and by about 0.3 e at most, in perchlorates, where our DFT code's match a calculation with all the electrons."}, "notes": ["A Bader charge is not an oxidation state: in a salt it's usually smaller, and in an alloy it also counts how the atoms share the space.", "Our own script averages the atoms' charges, and gives any maximum of the density on a bond between two like atoms of a non-metal or metalloid to those atoms.", "The remaining notes are on the crystal's structure and ground state.", "The gap in r²SCAN is typically 20 to 30% too narrow, by our tests."], "values": {"mean_charges_e": {"Ba": 1.68, "Ca": 1.66, "C": 2.35, "O": -1.34}, "mean_basin_volumes_Å3": {"Ba": 23.9, "Ca": 11.7, "C": 3.2, "O": 15.2}}, "structure": {"cell": {"a": 6.54, "b": 5.248, "c": 8.093, "beta": 106.2}, "sites": [["Ba", "2e", 0.2102, 0.25, 0.3518], ["Ca", "2e", 0.3038, 0.25, 0.8767], ["C", "2e", 0.7478, 0.25, 0.399], ["C", "2e", 0.7531, 0.25, 0.8854], ["O", "2e", 0.64, 0.25, 0.5086], ["O", "2e", 0.9374, 0.25, 0.8638], ["O", "4f", 0.1923, 0.5382, 0.6538], ["O", "4f", 0.3475, 0.5393, 0.1064]], "relaxed_in": "r²SCAN", "starting_structure": "a measured one from the Crystallography Open Database"}, "ground_state": {"method": "r²SCAN", "program": "our DFT code", "energy_above_hull_meV_per_atom": 0, "magnetic_order": "none"}, "run_times": {"this_property": ["Our DFT code, r²SCAN single point with Bader charges (20 atoms, 150 k-points): 4 s on 16 vCPUs (AMD EPYC)."]}}